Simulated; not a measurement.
{"formula": "Ti3NiIr2Al3", "space_group": "P-62m", "property": "electric field gradients and quadrupole couplings", "method": {"name": "r²SCAN", "program": "our DFT code", "known_error": "These runs use's own PAW data, which differ from the ground state's."}, "notes": ["The gradients are for atoms at rest. Vzz is the tensor's principal value of largest size. A coupling is the size of eQVzz/h, for the isotope's tabulated quadrupole moment Q (Stone, IAEA, INDC(NDS)-0833, 2021).", "Spin–orbit coupling is left out, which can move the gradients at and beside Ir. In our tests it moved some heavy elements' by next to nothing, and Bi's in Bi₂Se₃ by over half."], "caution": "Some of these results are doubtful; see the notes after them.", "values": {"sites": {"Ti": {"Vzz_1e21_V_per_m2": 3.57, "asymmetry": 0.26, "isotope": "49Ti", "quadrupole_coupling_size_MHz": 21.3, "highest_NQR_line_MHz": 4.54}, "Ni": {"Vzz_1e21_V_per_m2": 1.7, "asymmetry": 0.0, "isotope": "61Ni", "quadrupole_coupling_size_MHz": 6.65, "highest_NQR_line_MHz": 3.32}, "Ir": {"Vzz_1e21_V_per_m2": 27.9, "asymmetry": 0.0, "Vzz_axis": "along c", "isotope": "191Ir", "quadrupole_coupling_size_MHz": 551, "highest_NQR_line_MHz": 276}, "Al": {"Vzz_1e21_V_per_m2": 1.5, "asymmetry": 0.06, "isotope": "27Al", "quadrupole_coupling_size_MHz": 5.31, "highest_NQR_line_MHz": 1.59}}}, "structure": {"cell": {"a": 7.113, "c": 3.019}, "sites": [["Ti", "3f", 0.391, 0, 0], ["Ni", "1a", 0, 0, 0], ["Ir", "2d", "1/3", "2/3", 0.5], ["Al", "3g", 0.7368, 0, 0.5]], "relaxed_in": "r²SCAN", "starting_structure": "a calculated one from the Open Quantum Materials Database"}, "ground_state": {"method": "r²SCAN", "program": "our DFT code", "energy_above_hull_meV_per_atom": 21, "magnetic_order": "none"}, "notes_on_the_results": {"notes": ["By Löwdin's projections in our DFT code, Ir's d orbitals hold 7.99 electrons, and dxy + dx²−y² − (dxz + dyz)/2 − dz² is +0.11, with z along the axis of Vzz. These counts move charge from anions to cations, so they compare only between sites with like neighbours, and to about 0.03 electron. A positive imbalance makes Vzz more positive, but uneven p orbitals, which aren't counted, often outweigh it.", "The gradient at Ir is less sure than the known error says.", "The gradient at Ni is less sure than the known error says. In our repeats of gradients over 0.3 × 10²¹ V/m² that passed our other checks, our DFT code's and VASP's sizes differed by over a quarter at 17 of 48 sites of Ni, against 4% of the sites of most other elements.", "At Ti, Ni and Al, a coarser mesh of k-points may change the gradient by up to a quarter, or by 0.04 × 10²¹ V/m² where it is small."]}, "run_times": {"this_property": ["Our DFT code, r²SCAN single point with electric field gradients (9 atoms, 3,888 k-points): 3.0 min on 4 vCPUs (Intel Xeon).", "Our DFT code, r²SCAN single point with electric field gradients on a coarser k-mesh as a check (9 atoms, 1,701 k-points): 45 s on 4 vCPUs (Intel Xeon).", "Our DFT code, r²SCAN single point (9 atoms, 784 k-points): 25 s on 4 vCPUs (AMD EPYC).", "Together these used 17 vCPU-minutes."]}}